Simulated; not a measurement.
{"formula": "CaMgSe2", "space_group": "R-3m", "property": "point defect", "of": {"defect": "Se vacancy"}, "method": {"name": "r²SCAN supercell at one k-point, searched from several starting structures in PBEsol, corrected for its size, and set against HSE06's band edges", "program": "VASP 6.6.1, with our DFT code for the band edges and the permittivity, and pydefect 0.10.1 for the correction", "known_error": "Seven anion vacancies' levels were 0.6 eV from measured ones on average; formation energies were 0.5 eV off for Schottky and Frenkel pairs, nearly all in halides, and a like calculation of neutral oxygen vacancies was 0.8 eV off."}, "notes": ["Charges from +2 to 0 were calculated, in a supercell of 48 atoms whose images lie 10.7 Å apart. There, at one mean-value k-point, away from Γ, VASP relaxed seven defect structures with PBEsol, and then, with r²SCAN, the best at each charge that the defect held. A relaxation stops, often at its first step in the second functional, once it is predicted to gain under 4 meV more in the first or 8 meV in the second, and that gain is counted. One that runs out of steps may have up to 50 meV left. The size correction (after Kumagai and Oba) uses a static permittivity of 13.6 to 13.7 by axis.", "The remaining notes are on the crystal's structure and ground state.", "The gap in r²SCAN is typically 20 to 30% too narrow, by our tests."], "caution": "Some of these results are doubtful; see the notes after them.", "structure": {"cell": {"a": 4.034, "c": 19.771}, "sites": [["Ca", "3a", 0, 0, 0], ["Mg", "3b", 0, 0, 0.5], ["Se", "6c", 0, 0, 0.2433]], "relaxed_in": "r²SCAN", "starting_structure": "a calculated one from the Alexandria database"}, "values": {"host_band_gap_eV": 3.37, "stable_charges": [2, 1, 0], "further_charges_may_be_stable": true, "transition_levels": [{"charges": "+2/+1", "above_valence_band_eV": 1.69, "below_conduction_band_eV": 1.67}, {"charges": "+1/0", "above_valence_band_eV": 2.38, "below_conduction_band_eV": 0.98}], "formation_energy_with_fermi_level_at_valence_band_top_eV": {"+2": -2.1, "+1": -0.41, "0": 1.98}, "formation_energy_with_fermi_level_in_mid_gap_eV": 1.26, "growth_for_these_energies": {"favours_the_defect": "most", "chemical_potentials_from_elements_at_0_K_eV": {"Se": -2.95}, "in_equilibrium_with": ["the phases into which the crystal would decompose, in its place", "elemental Mg", "solid MgSe from the Materials Project"]}, "opposite_growth": {"chemical_potentials_from_elements_at_0_K_eV": {"Se": -0.03}, "in_equilibrium_with": ["the phases into which the crystal would decompose, in its place", "solid MgSe from the Materials Project", "solid MgSe₂ from the Materials Project"], "adds_to_formation_energy_eV": 2.91}, "unpaired_electrons": {"+2": 0, "+1": 1, "0": 0}, "capture_of_a_carrier": {"charge_before": 1, "captures": "hole", "zero_phonon_line_eV": 1.69, "relaxation_energy_eV": 0.75, "mean_phonon_energy_meV": 26, "huang_rhys_factor": 29.0, "classical_barrier_to_nonradiative_capture_eV": 0.3, "emission_peak_if_radiative_eV": 0.95, "emission_width_at_300_K_eV": 0.48}}, "ground_state": {"method": "r²SCAN", "program": "our DFT code", "energy_above_hull_meV_per_atom": 27, "magnetic_order": "none"}, "notes_on_the_results": {"notes": ["Aligned by the mean electrostatic potential, HSE06's valence-band top lies 0.31 eV below r²SCAN's, and its conduction-band bottom 0.15 eV above r²SCAN's, whose gap is 2.90 eV with the supercell's settings. Unless it is said below, a deep level stays put while those edges move, so its depth changes by that edge's shift.", "At a charge of +2, its 3 nearest Mg (at first 2.78 Å away) move about 0.35 Å outwards, and its 3 nearest Ca (at first 2.93 Å away) move about 0.25 Å outwards. At a charge of +1, with one unpaired electron and 42% of the atoms' spin on three Ca, its 3 nearest Mg (at first 2.78 Å away) move about 0.2 Å outwards, and its 3 nearest Ca (at first 2.93 Å away) move by under 0.05 Å on average. At a charge of 0, its 3 nearest Mg (at first 2.78 Å away) move about 0.1 Å inwards, and its 3 nearest Ca (at first 2.93 Å away) move about 0.05 Å inwards.", "These energies put the crystal 27 meV per atom above its competing phases of other formulas, which is within the functional's error, so it is taken as level with them, which narrows the chemical potentials' range or fixes them.", "At a charge of +1 the defect can capture a hole from the valence-band top, which frees 1.69 eV. The atoms then move, by 3.4 amu^½ Å in mass-weighted distance, and give 0.75 eV to phonons, so the emission peaks at 0.95 eV. Of that relaxation, 0.26 eV is the correction for the cell's size, mostly for the ions' polarisation beyond it. The motion and its forces are only those within the cell. By the forces that set off that motion, the phonons' mean energy is 26 meV, and so the Huang–Rhys factor is 29. That makes the band 0.33 eV wide at half its height in the cold, and 0.48 eV at 300 K. The two states' parabolas cross 0.30 eV up, which is the classical barrier to capture without light. Any error in HSE06's gap passes into these energies. Stiff modes rule the phonons' mean energy, so the Huang–Rhys factor is a lower bound. In our tests in GaN, this method's emission peaks were 0.15 to 0.9 eV too low.", "No run was made at a negative charge, since the search stops where PBEsol shows no level of the defect's own for more electrons, so such a state isn't ruled out.", "With the Fermi level less than 1.05 eV above the valence-band top its energy is below zero, so it would form until it had pushed the Fermi level back.", "HSE06 often makes so wide a gap too narrow, by a few tenths of an eV or, in the widest, by over 2 eV, so levels may lie further from one edge or both than is given, and one just inside the true gap may be missed. The edges' error also passes into the formation energies of charged states, and of those with a shallow or localised carrier."]}, "run_times": {"this_property": ["Our DFT code, r²SCAN single point (4 atoms, 108 k-points): 3 s on 4 vCPUs (Intel Xeon).", "Our DFT code, HSE06 single point (4 atoms, 108 k-points): 6 s on 16 vCPUs (Intel Xeon).", "Our DFT code, r²SCAN single point with band energies (4 atoms, 196 k-points, bands at 4 k-points): 4 s on 4 vCPUs (Intel Xeon).", "Our DFT code, r²SCAN DFPT Γ-point phonons, permittivity and Born charges with their ground state (4 atoms, 108 k-points, further k-points of its own for the field's response): 26 s on 4 vCPUs (AMD EPYC).", "pydefect, finite-size charge corrections, 8 runs: 2 to 4 s each on 4 vCPUs, summing to 22 s.", "Its runs, timed or not, include those on the perfect crystal, and any on an element, but not those behind its hull of competing phases."]}}